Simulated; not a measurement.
{"formula": "Sn6SiO8", "space_group": "P6_3mc", "property": "vacancy", "of": {"defect": "Si vacancy", "charge": 0}, "method": {"name": "r²SCAN supercell, relaxed in a fixed cell", "program": "dft", "known_error": "In 25 pure metals the vacancy's energy was 0.3 eV from the measured one on average and up to 1.1 eV off, and five vacancies other than O's in compounds with a gap were 0.2 to 1.1 eV too low; no alloy or metallic compound was checked, and of magnetic compounds only two oxides, whose O vacancies were 0.3 and 0.9 eV too high."}, "notes": ["It is in a supercell of 90 atoms that repeats every 11.8 Å.", "In the compound the chemical potential of Si is at most its element's, and wherever it is lower, the vacancy costs less by as much.", "Only the neutral defect was calculated, though in a crystal with a gap a charged one may cost less.", "The values leave out spin–orbit coupling.", "The remaining notes are on the crystal's structure and ground state.", "The gap in r²SCAN is typically 20 to 30% too narrow, by our tests."], "caution": "Some of these results are doubtful; see the notes after them.", "structure": {"cell": {"a": 7.321, "c": 11.847}, "sites": [["Sn", "6c", 0.1723, 0.8277, 0], ["Sn", "6c", 0.4941, 0.5059, 0.2425], ["Si", "2b", "1/3", "2/3", 0.499], ["O", "2b", "1/3", "2/3", 0.3601], ["O", "2b", "1/3", "2/3", 0.9781], ["O", "6c", 0.1933, 0.8067, 0.1744], ["O", "6c", 0.4559, 0.5441, 0.546]], "relaxed_in": "r²SCAN", "starting_structure": "a measured one from the Crystallography Open Database"}, "values": {"formation_energy_with_its_atom_put_in_its_element_eV": 10.52, "the_same_with_no_atom_moved_eV": 14.87, "element_as": "Si (space group Fd-3m)", "change_of_net_moment_muB": 4.0}, "ground_state": {"method": "r²SCAN", "program": "dft", "energy_above_hull_meV_per_atom": 45, "magnetic_order": "none"}, "notes_on_the_results": {"notes": ["Another defect let the crystal relax to a form that is 5 meV per atom lower, so the crystal is unstable at 0 K.", "Relaxing moves the nearest atoms: 4 O by 0.37 Å outwards on average.", "The crystal's gap in r²SCAN is 2.09 eV, and the vacancy leaves 4.0 empty states in it, about 0.3 eV above the valence band. Its filled levels lie up to about 0.2 eV above the valence band.", "Many real oxides, nitrides and halides trap a hole on one or two anions beside a cation's vacancy, and a functional without exact exchange tends to spread it. So such a vacancy's empty levels may lie much deeper in the gap, and nothing here shows that it is a shallow acceptor.", "The vacancy is set against the supercell relaxed without it, which lies 0.08 eV under the undistorted crystal. A learned potential (PET-OMat) finds the crystal itself ready to distort, as DFT does, so DFT started from the undistorted crystal. There was no general search for other minima, and one may be lower. Three further starting structures for DFT had a new bond or two between the vacancy's anions. Those gave no clearly lower form. Also relaxed: the same site from a starting structure with bonded anions, 0.60 eV higher (its largest move is O's 1.03 Å and its shortest new contact is O–O at 1.46 Å); the same site from a starting structure with bonded anions, 0.66 eV higher (its largest move is Sn's 0.74 Å, its shortest new contact is O–O at 1.45 Å and its highest filled level lies about 0.3 eV above the valence band); the same site from a starting structure with bonded anions, 1.74 eV higher (its largest move is O's 0.89 Å and its shortest new contact is O–O at 1.47 Å)."]}, "run_times": {"this_property": ["The learned potential PET-OMat, relaxations of a supercell with a vacancy (89 atoms, 1 defect position): 2.2 min on 16 vCPUs (AMD EPYC).", "r²SCAN relaxation in a fixed cell, 6 runs (2×2×2 k-mesh): from 60 s (90 atoms, 8 steps) to 3.6 min (89 atoms, 18 steps) on 16 vCPUs (AMD EPYC), summing to 12 min.", "r²SCAN single point, 13 runs: from 51 s to 2.4 min (both of those: 89 atoms, 2×2×2 k-mesh, spin-polarised) on 16 vCPUs (AMD EPYC), summing to 19 min.", "r²SCAN single point, 2 runs (30 atoms): 31 s (24 k-points) and 49 s (81 k-points) on 4 vCPUs (AMD EPYC).", "Together these used 8.9 vCPU-hours.", "Its runs, timed or not, include those on the perfect crystal, but not any shared ones behind its element's energy."]}}